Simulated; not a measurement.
{"formula": "V3FeN", "space_group": "Cmcm", "property": "orbital make-up of the electronic states", "method": {"name": "r²SCAN, with Löwdin's projections of the states", "program": "our DFT code", "known_error": "In our tests on 61 crystals, our DFT code and VASP agreed within 0.05 eV on a centre and 1 point on a share nine times in ten, but another choice of orbitals often changes a share by 10 to 60% of itself, and typically moves a centre by 0.1 eV, or by 0.3 for an early metal's d and 0.7 for a metal's p."}, "notes": ["Our DFT code projects the states on free atoms' orbitals, made orthogonal by Löwdin's method, and our own script averages over energy, so counts and shares are approximate.", "A shell's centre is the mean energy of the middle 80% of its filled states, over all its element's atoms, and its marks are the means around their 10% and 90% points. Its count includes its share of the bonds, so a formally empty shell has one too.", "What a shell has below the lowest energy that is counted, as in the 2s bands of N, O and F, is left out, so its count can be short.", "Energies are from the Fermi level, and states are counted down to −12 eV. A shell may have gaps between its marks, so its centre is a mean and needn't be a level. Weight in a distant band can pull a mark far out, and the centre too.", "Densities of states are of both spins, and are converged to about 5%, except beside narrow peaks and in dips. Those at the Fermi level are averaged over about 0.1 eV, so beside a steep edge they take in its tail.", "The rest of the states lies in shells that aren't named, such as most elements' outer s, or in no orbital, as between the atoms. Most metals' empty p shells aren't projected on, so their neighbours' counts and shares take in part of that weight.", "The remaining notes are on the crystal's structure and ground state.", "r²SCAN can give a metal moments that are too large, or that the real one lacks, and can choose the wrong order."], "values": {"filled_shells": {"V 3d": {"electrons_per_atom": 3.8, "centre_eV": -2.2, "lower_mark_eV": -5.6, "upper_mark_eV": -0.4}, "Fe 3d": {"electrons_per_atom": 6.8, "centre_eV": -2.53, "lower_mark_eV": -3.8, "upper_mark_eV": -0.7}, "N 2p": {"electrons_per_atom": 4.1, "centre_eV": -6.26, "lower_mark_eV": -7.3, "upper_mark_eV": -4.1}}, "states_at_the_fermi_level_per_eV_per_atom": 0.75, "mean_states_per_eV_per_atom_in_ranges_from_the_fermi_level": {"−1.5 to 0 eV": 0.9, "−0.3 to 0 eV": 0.81, "0 to 0.3 eV": 0.7, "0 to 1.5 eV": 0.95}, "shares_at_the_fermi_level_percent": {"V 3d": 72, "Fe 3d": 21, "N 2p": 1, "the rest": 5}, "states_at_the_fermi_level_per_eV_per_atom_of_its_element": {"V 3d": 0.91, "Fe 3d": 0.8, "N 2p": 0.043}}, "structure": {"cell": {"a": 2.876, "b": 10.055, "c": 7.735}, "sites": [["V", "4c", 0, 0.0487, 0.25], ["V", "8f", 0, 0.3678, 0.0487], ["Fe", "4c", 0, 0.7412, 0.25], ["N", "4a", 0, 0, 0]], "relaxed_in": "r²SCAN", "starting_structure": "a calculated one from the Alexandria database"}, "ground_state": {"method": "r²SCAN", "program": "our DFT code", "energy_above_hull_meV_per_atom": 127, "magnetic_order": "antiferromagnetic"}, "notes_on_the_results": {"notes": ["Within 1.5 eV of the Fermi level the density of states, per eV and atom and averaged over about 0.1 eV, is highest (1.36) at the upper end of that range. Within 1.5 eV of the Fermi level it is lowest (0.66) at +0.30 eV."]}, "run_times": {"this_property": ["Our DFT code, r²SCAN single point with density of states (20 atoms, 240 k-points, 1,449-point k-mesh for the density of states, spin-polarised): 5.2 min on 16 vCPUs (Intel Xeon)."]}}